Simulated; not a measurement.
{"formula": "Ag4AuZn4", "space_group": "I4/mmm", "property": "relaxed structure and formation energy", "method": {"name": "r²SCAN", "program": "dft", "known_error": "On alloys and other crystals with few anions or none in our tests, it missed measured formation enthalpies by 0.05 eV per atom and volumes by 1.5% on average. Its competing phases and elements may have used any of our builds. Put on one zero, their energies agreed within 0.13 meV per atom in nine of ten, but about one magnetic run in fifty ended in another state."}, "notes": ["A learned potential took the relaxation's first steps, and DFT finished it. No distortion of lower symmetry was looked for, except any that an order of spins or orbitals brings, so the crystal may be unstable against one.", "The values with spin–orbit coupling rest on a further run, with no atom moved. All the others leave it out.", "The hull is built from a list of measured and predicted phases of these elements, in the same method. Most of those were relaxed by a learned potential and then loosely by DFT, which in a few left the potential's cell as it was.", "In our tests the cohesive energies of 22 transition metals missed by 0.4 eV per atom on average, and a compound carries its elements' errors in proportion.", "The states at the Fermi level are averaged over about 0.1 eV.", "The formation energy is relative to fcc Ag, fcc Au and hcp Zn.", "Our list of phases has no other structure of this formula, so none was compared."], "structure": {"cell": {"a": 9.207, "c": 3.346}, "sites": [["Ag", "8i", 0.3238, 0, 0], ["Au", "2a", 0, 0, 0], ["Zn", "8h", 0.3314, 0.3314, 0]], "relaxed_in": "r²SCAN", "before_relaxation": {"source": "a calculated one from the Alexandria database", "space_group": "I4/mmm", "cell": {"a": 9.072, "c": 3.591}, "sites": [["Ag", "8i", 0.3249, 0, 0], ["Au", "2a", 0, 0, 0], ["Zn", "8h", 0.3322, 0.3322, 0]]}}, "values": {"formation_energy_eV_per_atom": -0.069, "energy_above_hull_meV_per_atom": 25, "cohesive_energy_eV_per_atom": 2.38, "band_gap_eV": 0.0, "states_at_fermi_level_per_eV_per_atom": 0.24, "unenhanced_sommerfeld_coefficient_mJ_per_K2_per_mol_of_atoms": 0.57, "density_g_per_cm3": 10.42, "volume_Å3_per_atom": 15.76, "magnetic_order": "none", "formation_energy_with_spin_orbit_eV_per_atom": -0.073, "band_gap_with_spin_orbit_eV": 0.0, "states_at_fermi_level_with_spin_orbit_per_eV_per_atom": 0.24, "dimensions_of_bonding": 3, "is_polar": false, "nearest_neighbours_Å": {"Ag–Zn": 2.69, "Au–Zn": 2.76}, "neighbours": {"Ag": "6 Zn (4 at 2.69 and 2 at 3.05 Å), 5 Ag (4 at 2.84 and 1 at 3.24 Å) and 1 Au at 2.98 Å", "Au": "8 Zn at 2.76 Å and 4 Ag at 2.98 Å", "Zn": "6 Ag (4 at 2.69 and 2 at 3.05 Å), 4 Zn (2 at 2.70 and 2 at 3.11 Å) and 2 Au at 2.76 Å"}, "shortest_distances_of_other_pairs_Å": {"Au–Au": 3.35}, "lowest_mixture_of_other_formulas": [{"formula": "Ag2Zn", "space_group": "P-62m", "share_of_atoms": 0.556, "formation_energy_eV_per_atom": -0.038, "structure_is_from": "Alexandria"}, {"formula": "AgAuZn2", "space_group": "Fm-3m", "share_of_atoms": 0.296, "formation_energy_eV_per_atom": -0.158, "structure_is_from": "the Materials Project"}, {"formula": "AuZn3", "space_group": "Pm-3n", "share_of_atoms": 0.148, "formation_energy_eV_per_atom": -0.18, "structure_is_from": "the Materials Project"}], "energy_above_that_mixture_meV_per_atom": 25}, "notes_on_the_results": {"notes": ["No lower state came from starting with parallel spins."]}, "run_times": {"relaxation_and_ground_state": ["The learned potential PET-MAD, first guess at the structure, which DFT may not use (9 atoms): 14 s on 4 vCPUs (AMD EPYC).", "r²SCAN single point, 5 runs (9 atoms): from 9 s (375 k-points, light settings) to 14 s (648 k-points) on 4 vCPUs (AMD EPYC), summing to 60 s.", "r²SCAN relaxation, 2 runs (9 atoms): 9 s (648 k-points, 6 steps) and 11 s (375 k-points, 7 steps) on 16 vCPUs (AMD EPYC).", "r²SCAN single point with band energies (9 atoms, 375 k-points, bands at 150 k-points): 8 s on 16 vCPUs (AMD EPYC).", "r²SCAN single point with density of states (9 atoms, 192 k-points, 1,536-point k-mesh for the density of states): 19 s on 4 vCPUs (AMD EPYC).", "r²SCAN+SOC single point with density of states (9 atoms, 192 k-points, 1,536-point k-mesh for the density of states): 29 s on 16 vCPUs (AMD EPYC).", "Together these used 21 vCPU-minutes."]}}